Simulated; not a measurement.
{"formula": "Y8C3N", "space_group": "R-3m", "property": "surface energy and work function", "of": {"face": "(0 1 -1 5)", "terminations": ["2 Y, with 2 C at 0.64 Å beneath it as cut", "2 Y, with CN at 0.63 Å beneath it as cut"]}, "method": {"name": "r²SCAN+rVV10 on a slab", "program": "dft", "known_error": "In our r²SCAN tests on four faces of Fe and Ni, work functions were 0.25 to 1.0 eV too low, and Fe's mean surface energy matched measurement; other magnets' are untested."}, "notes": ["The slab was started in the crystal's magnetic order, and no other was tried at the face.", "The surface stress is rough: in our test on one face of a metal, it went from 0.8 to 1.9 N/m with the mesh and the thickness.", "Layers, chains or molecules can stay where the learned potential left them, with forces under the limit, so the outer atoms' moves are unsure.", "The cut breaks 14.0 Y–Y (3.37 to 3.59 Å), 3.5 Y–C (2.46 to 2.47 Å) and 1.2 Y–N (2.45 Å) bonds per nm², for the two new faces together.", "The slab's two sides differ, so its energy and stress are their means, and any pair of numbers is in the order of the terminations.", "The slab is bare and stoichiometric. A learned potential (PET-OMat) chose its cut and starting positions, from which r²SCAN+rVV10 relaxed it, with its middle held. A reconstruction may have been missed, and no other thickness was tried."], "caution": "The crystal's structure or ground state is in some doubt; see the notes after the results.", "structure": {"cell": {"a": 7.146, "c": 18.181}, "sites": [["Y", "6c", 0, 0, 0.2415], ["Y", "18h", 0.166, 0.834, 0.5735], ["C", "9d", 0.5, 0, 0.5], ["N", "3b", 0, 0, 0.5]], "relaxed_in": "r²SCAN+rVV10", "starting_structure": "a calculated one from the Alexandria database", "slab": {"atoms": 48, "thickness_A": 12.5, "surface_cell": {"a": 7.15, "b": 12.49, "gamma": 73.4}}}, "values": {"mean_surface_energy_J_per_m2": 1.18, "work_function_eV": [2.9, 2.91], "mean_tensile_surface_stress_averaged_over_directions_N_per_m": 0.9, "outer_atoms_move_out_from_slab_middle_A": [{"Y": -0.14}, {"Y": -0.14}]}, "ground_state": {"method": "r²SCAN+rVV10", "program": "dft", "energy_above_hull_meV_per_atom": 12, "magnetic_order": "ferromagnetic"}, "notes_on_the_results": {"notes": ["The remaining notes are on the crystal's structure and ground state.", "DFT often gives a metal weak moments that the real one lacks, so this one's may not be real."]}, "run_times": {"this_property": ["The learned potential PET-OMat, first guess at the structure, which DFT may not use (12 atoms): 18 s on 4 vCPUs (Intel Xeon).", "The learned potential PET-OMat, screening and relaxations of candidate slabs, 2 runs (at most 96 atoms): 2.3 min (1 face) and 2.3 min (12 faces) on 16 vCPUs (AMD EPYC).", "r²SCAN+rVV10 relaxation in a fixed cell, 2 runs (spin-polarised, cell with vacuum): 73 s (24 atoms, 36 k-points, 4 steps) and 10 min (48 atoms, 18 k-points, 5 steps) on 16 vCPUs (Intel Xeon).", "r²SCAN+rVV10 single point, 4 runs (spin-polarised): from 64 s (24 atoms, 64 k-points, cell with vacuum) to 13 min (48 atoms, 64 k-points, cell with vacuum) on 16 vCPUs (Intel Xeon), summing to 19 min.", "Together these used 9.3 vCPU-hours.", "These runs were for 2 cuts of its faces together."]}}